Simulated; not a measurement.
{"series": "on hydroxylated monoclinic HfO₂(-111), with 2.3 terminal OH and 2.3 bridging OH per nm²: first a precursor of Mo binds at O–H and loses Cl as HCl; and in this step H₂O replaces the grafted group's Cl with OH, releasing HCl", "what_changes": "the rest of the precursor", "about": "These values are gathered from the members' own records, and the series may have further members that aren't given here. A pair of members is compared in the methods that have both. The methods disagree on it if two put it in opposite orders, each by more than any stated margin, and it's otherwise too close to tell if one is within that margin. Signs are counted likewise. A percentage is null where the mean size is within the margin. Agreement between methods doesn't show that they're right.", "quantities": [{"quantity": "the barrier from the lowest earlier minimum on the surface to the saddle, in eV"}, {"quantity": "the largest rise on the whole way from the reactants to the products, any desorption included, in eV"}, {"quantity": "the saddle's energy from the gas, in eV"}, {"quantity": "the adsorption energy, in eV", "methods_and_checks": ["Plane-wave PAW DFT on slabs in the DFT code, with no zero-point terms. A learned potential proposed the structures, r²SCAN+rVV10 converged them, and any other method is a single point on those. This sort of step missed our check against measurements. Against 4 measured apparent activation energies, of silanes with silica's OH and of water with Al–CH₃, with zero-point terms added, r²SCAN+rVV10 was off by 0.27 eV on average (31% of their mean size), and too low in 2. On the same structures the error was 0.26 eV (30%) in HSE06-D3(BJ), 0.28 eV (33%) in rev-vdW-DF2, 0.48 eV (56%) in RPBE. Of 5 differences over 0.3 eV between those cases, r²SCAN+rVV10 had the right sign in 3, and was off by 0.45 eV (55%) on average. One reference was measured in supercritical CO₂, and one is our slope through two measured rates. No barrier of a metal precursor, or on a nitride, was checked. As a rough test of energies, one molecule's ligand exchanges in r²SCAN+rVV10 released this share of a whole cycle's measured heat, which includes the film's condensation: 72% for Al₂O₃. RPBE has no dispersion term, so can put a state that dispersion binds, as it does a large adsorbed molecule, far too high. The methods' agreement is therefore also counted without it."], "members": [{"member": "MoCl₅", "note": "Its own record lists a doubt. In its adsorbed state a bond of the surface's own has already changed.", "r²SCAN+rVV10": -1.43, "HSE06-D3(BJ)": -1.39, "rev-vdW-DF2": -1.27, "RPBE": -0.83, "ωB97M-V": -1.32}, {"member": "MoO₂Cl₂", "note": "Its own record lists a doubt.", "r²SCAN+rVV10": -1.48, "HSE06-D3(BJ)": -1.38, "rev-vdW-DF2": -1.28, "RPBE": -0.76, "ωB97M-V": -1.42}], "agreement": {"margin": 0.03, "all methods but RPBE": {"on_each_member's_sign": {"agree": 2, "disagree": 0}, "on_each_pair's_order": {"agree": 0, "disagree": 0, "too_close_to_tell": 1}}, "all methods": {"on_each_member's_sign": {"agree": 2, "disagree": 0}, "on_each_pair's_order": {"agree": 0, "disagree": 1}}, "HSE06-D3(BJ) against r²SCAN+rVV10": {"on_each_member's_sign": {"agree": 2, "disagree": 0}, "on_each_pair's_order": {"agree": 0, "disagree": 0, "too_close_to_tell": 1}, "mean_difference": 0.07, "mean_absolute_difference_as_percent_of_the_mean_size": 4.8, "mean_absolute_difference_in_changes_between_members_as_percent_of_their_mean_size": 120.0}, "rev-vdW-DF2 against r²SCAN+rVV10": {"on_each_member's_sign": {"agree": 2, "disagree": 0}, "on_each_pair's_order": {"agree": 0, "disagree": 0, "too_close_to_tell": 1}, "mean_difference": 0.18, "mean_absolute_difference_as_percent_of_the_mean_size": 12.4, "mean_absolute_difference_in_changes_between_members_as_percent_of_their_mean_size": 80.0}, "ωB97M-V against r²SCAN+rVV10": {"on_each_member's_sign": {"agree": 2, "disagree": 0}, "on_each_pair's_order": {"agree": 1, "disagree": 0}, "mean_difference": 0.085, "mean_absolute_difference_as_percent_of_the_mean_size": 5.8, "mean_absolute_difference_in_changes_between_members_as_percent_of_their_mean_size": 100.0}, "RPBE against r²SCAN+rVV10": {"on_each_member's_sign": {"agree": 2, "disagree": 0}, "on_each_pair's_order": {"agree": 0, "disagree": 1}, "mean_difference": 0.66, "mean_absolute_difference_as_percent_of_the_mean_size": 45.4, "mean_absolute_difference_in_changes_between_members_as_percent_of_their_mean_size": 240.0}}}, {"quantity": "the reaction energy, in eV", "methods_and_checks": ["Plane-wave PAW DFT on slabs in the DFT code, with no zero-point terms. A learned potential proposed the structures, r²SCAN+rVV10 converged them, and any other method is a single point on those. This sort of step missed our check against measurements. Against 4 measured apparent activation energies, of silanes with silica's OH and of water with Al–CH₃, with zero-point terms added, r²SCAN+rVV10 was off by 0.27 eV on average (31% of their mean size), and too low in 2. On the same structures the error was 0.26 eV (30%) in HSE06-D3(BJ), 0.28 eV (33%) in rev-vdW-DF2, 0.48 eV (56%) in RPBE. Of 5 differences over 0.3 eV between those cases, r²SCAN+rVV10 had the right sign in 3, and was off by 0.45 eV (55%) on average. One reference was measured in supercritical CO₂, and one is our slope through two measured rates. No barrier of a metal precursor, or on a nitride, was checked. As a rough test of energies, one molecule's ligand exchanges in r²SCAN+rVV10 released this share of a whole cycle's measured heat, which includes the film's condensation: 72% for Al₂O₃. RPBE has no dispersion term, so can put a state that dispersion binds, as it does a large adsorbed molecule, far too high. The methods' agreement is therefore also counted without it."], "members": [{"member": "MoCl₅", "note": "Its own record lists a doubt.", "r²SCAN+rVV10": -0.14, "HSE06-D3(BJ)": 0.0, "rev-vdW-DF2": -0.1, "RPBE": -0.08, "ωB97M-V": -0.13}, {"member": "MoO₂Cl₂", "note": "Its own record lists a doubt.", "r²SCAN+rVV10": 0.28, "HSE06-D3(BJ)": 0.34, "rev-vdW-DF2": 0.27, "RPBE": 0.31, "ωB97M-V": 0.24}], "agreement": {"margin": 0.03, "all methods but RPBE": {"on_each_member's_sign": {"agree": 1, "disagree": 0, "too_close_to_tell": 1}, "on_each_pair's_order": {"agree": 1, "disagree": 0}}, "all methods": {"on_each_member's_sign": {"agree": 1, "disagree": 0, "too_close_to_tell": 1}, "on_each_pair's_order": {"agree": 1, "disagree": 0}}, "HSE06-D3(BJ) against r²SCAN+rVV10": {"on_each_member's_sign": {"agree": 1, "disagree": 0, "too_close_to_tell": 1}, "on_each_pair's_order": {"agree": 1, "disagree": 0}, "mean_difference": 0.1, "mean_absolute_difference_as_percent_of_the_mean_size": 47.6, "mean_absolute_difference_in_changes_between_members_as_percent_of_their_mean_size": 19.0}, "rev-vdW-DF2 against r²SCAN+rVV10": {"on_each_member's_sign": {"agree": 2, "disagree": 0}, "on_each_pair's_order": {"agree": 1, "disagree": 0}, "mean_difference": 0.015, "mean_absolute_difference_as_percent_of_the_mean_size": 11.9, "mean_absolute_difference_in_changes_between_members_as_percent_of_their_mean_size": 11.9}, "ωB97M-V against r²SCAN+rVV10": {"on_each_member's_sign": {"agree": 2, "disagree": 0}, "on_each_pair's_order": {"agree": 1, "disagree": 0}, "mean_difference": -0.015, "mean_absolute_difference_as_percent_of_the_mean_size": 11.9, "mean_absolute_difference_in_changes_between_members_as_percent_of_their_mean_size": 11.9}, "RPBE against r²SCAN+rVV10": {"on_each_member's_sign": {"agree": 2, "disagree": 0}, "on_each_pair's_order": {"agree": 1, "disagree": 0}, "mean_difference": 0.045, "mean_absolute_difference_as_percent_of_the_mean_size": 21.4, "mean_absolute_difference_in_changes_between_members_as_percent_of_their_mean_size": 7.1}}}]}